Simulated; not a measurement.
{"formula": "SrVO3", "space_group": "P2_1/m", "property": "relaxed structure and formation energy", "method": {"name": "r²SCAN+U (U = 1 eV on V)", "program": "dft", "known_error": "On oxides and halides with a U in our tests, it missed measured formation enthalpies by 0.03 eV per atom and volumes by 1% on average. Its competing phases and elements may have used any of our builds. Put on one zero, their energies agreed within 0.13 meV per atom in nine of ten, but about one magnetic run in fifty ended in another state."}, "notes": ["A learned potential took the relaxation's first steps, and DFT finished it. No distortion of lower symmetry was looked for, except any that an order of spins or orbitals brings, so the crystal may be unstable against one.", "The hull is built from a list of measured and predicted phases of these elements, in the same method. Most of those were relaxed by a learned potential and then loosely by DFT, which in a few left the potential's cell as it was.", "The energies of the metals with a U, and of O₂, F₂ and Cl₂, each have a shift that is fitted to measured formation enthalpies.", "A label such as O1 counts that element's sites, in the structure's order.", "The formation energy is relative to fcc Sr (ferromagnetic in r²SCAN, unlike the real metal; the moments lower that metal by about 8 meV per Sr atom), V's fitted energy and O₂'s fitted energy.", "In our tests on six oxides and oxyhalides of Ti or V with one d electron, the gap in r²SCAN with a U was 0.1 to 0.7 eV too narrow in three, but about 0.8 too wide in the three whose measured gaps are only 0.1 to 0.2 eV.", "r²SCAN+U can choose the wrong magnetic order, or give one to a crystal that really has none.", "A U can give moments to a compound with one d electron that really has none, as it does the metal SrVO₃, and VO₂, whose ions really pair."], "caution": "Some of these results are doubtful; see the notes after them.", "values": {"formation_energy_eV_per_atom": -2.927, "energy_above_hull_meV_per_atom": 24, "band_gap_eV": 1.13, "gap_is_direct": true, "least_direct_gap_eV": 1.13, "density_g_per_cm3": 4.09, "volume_Å3_per_atom": 15.15, "magnetic_order": "ferromagnetic", "kind_of_order_is_decided_in_this_method": false, "net_moment_μB_per_formula_unit": 1.0, "dimensions_of_bonding": 3, "is_polar": false, "nearest_neighbours_Å": {"V–O": 1.74, "Sr–O": 2.48}, "neighbours": {"Sr": "7 O at 2.48 to 2.77 Å [1 more O at 3.41 Å]", "V": "5 O at 1.74 to 2.03 Å [distorted VO₅ trigonal bipyramid]", "O1": "1 V at 1.76 Å and 3 Sr (1 at 2.48 and 2 at 2.59 Å)", "O2": "3 V (1 at 1.89 and 2 at 2.03 Å) and 1 Sr at 2.72 Å", "O3": "1 V at 1.74 Å and 3 Sr (2 at 2.50 and 1 at 2.77 Å)"}, "shortest_distances_of_other_pairs_Å": {"V–V": 2.98, "Sr–V": 3.39, "Sr–Sr": 3.9}, "lowest_mixture_of_other_formulas": [{"formula": "Sr3V2O8", "space_group": "R-3m", "share_of_atoms": 0.65, "formation_energy_eV_per_atom": -3.057, "structure_is_from": "the Materials Project"}, {"formula": "SrV2O4", "space_group": "Pmmn", "share_of_atoms": 0.35, "formation_energy_eV_per_atom": -2.745, "structure_is_by_analogy": true}], "energy_above_that_mixture_meV_per_atom": 21}, "measured": ["Measured on SrVO3 (Pm-3m): volume 11.32 Å³/atom (diffraction).", "Measured on SrVO3 (Pm-3m): volume 11.33 Å³/atom (diffraction)."], "structure": {"cell": {"a": 5.842, "b": 4.006, "c": 6.907, "beta": 110.38}, "sites": [["Sr", "2e", 0.0145, 0.25, 0.2623], ["V", "2e", 0.4976, 0.25, 0.8392], ["O", "2e", 0.2082, 0.25, 0.6437], ["O", "2e", 0.5169, 0.25, 0.1178], ["O", "2e", 0.7943, 0.25, 0.8355]], "relaxed_in": "r²SCAN+U (U = 1 eV on V)", "before_relaxation": {"source": "a calculated one from the Open Quantum Materials Database", "space_group": "P2_1/m", "cell": {"a": 5.876, "b": 4.025, "c": 6.849, "beta": 109.98}, "sites": [["Sr", "2e", 0.0115, 0.25, 0.2605], ["V", "2e", 0.4971, 0.25, 0.8356], ["O", "2e", 0.2036, 0.25, 0.6395], ["O", "2e", 0.5183, 0.25, 0.1219], ["O", "2e", 0.7985, 0.25, 0.8342]]}}, "notes_on_the_results": {"notes": ["Through its 7 O, Sr shares edges with 6 Sr and 3 V, and corners with 3 V. Through its 5 O, V shares edges with 3 Sr and 2 V, and corners with 3 Sr and 2 V (V–O–V 161°).", "The crystal lies 24 meV per atom above another structure of this formula, one built by analogy with a form of CaVO₃, in space group Cmmm. That structure has a formation energy of −2.951 eV per atom and 11.5 Å³ per atom, and is listed with 20 atoms in its primitive cell. On its own mesh of k-points, that structure's gap is zero in r²SCAN+U (a full calculation may find another magnetic order, and a gap that differs by about 1 eV).", "Another structure of this formula, a measured one (COD 1512117) in space group Pm-3m, lies 12 meV per atom below the crystal.", "The magnetic order is undecided, since the lowest states are too close to rank with confidence.", "The gap depends on the order: in r²SCAN+U and on the same k-points, another state, with opposed spins and no net moment, has a gap that is 0.08 eV wider.", "Occupations of the d shells' natural orbitals, out of 1 for each spin, with U = 1 eV on V: V, majority 0.98, 0.36, 0.32, 0.26, 0.24 and minority 0.30, 0.28, 0.24, 0.20, 0.10.", "The electrons with a U may settle in several states, and this is the lowest that a search found in this cell.", "The band gap is direct, at the zone-boundary point k = (0, 0, 0.5). Both edges of the gap belong to the majority spin. Here k is in the reciprocal axes of the conventional cell."]}, "run_times": {"relaxation_and_ground_state": ["The learned potential PET-OMat, first guess at the structure, which DFT may not use (10 atoms): 12 s on 4 vCPUs (AMD EPYC).", "r²SCAN+U single point, 19 runs: from 6 s (10 atoms, 72 k-points, light settings) to 16 s (20 atoms, 36 k-points, spin-polarised, light settings) on 4 vCPUs (AMD EPYC), summing to 3.6 min.", "r²SCAN+U single point, 8 runs (spin-polarised): from 6 s (20 atoms, 36 k-points, light settings) to 15 s (40 atoms, 24 k-points, light settings) on 16 vCPUs, summing to 77 s.", "r²SCAN+U search for the lowest filling of the orbitals, 2 runs (10 atoms, 18 k-points, spin-polarised, light settings): 7 to 8 s each on 4 vCPUs (AMD EPYC).", "r²SCAN+U relaxation (10 atoms, 60 k-points, spin-polarised, 6 steps): 10 s on 16 vCPUs (AMD EPYC).", "r²SCAN+U single point with band energies, 2 runs (10 atoms, 280 k-points, spin-polarised): 9 s (bands at 15 k-points) and 15 s (bands at 128 k-points) on 16 vCPUs.", "Together these used 46 vCPU-minutes."]}}